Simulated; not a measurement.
{"formula": "SrNb2O6", "space_group": "P2_1/c", "property": "point defect", "of": {"defect": "Sr on Nb's site", "site": ["Nb", "4e", 0.0122, 0.5258, 0.144]}, "method": {"name": "r²SCAN supercell at one k-point, searched from several starting structures in PBEsol, corrected for its size, and set against HSE06's band edges", "program": "VASP 6.6.1, with our DFT code for the band edges and the permittivity, and pydefect 0.10.1 for the correction", "known_error": "This sort of defect wasn't checked systematically, but donors' levels deeper than 0.1 eV were 0.4 eV from measured ones on average, and anion vacancies' 0.6 eV; formation energies were 0.5 eV off for Schottky and Frenkel pairs, nearly all in halides, and a like calculation of neutral oxygen vacancies was 0.8 eV off."}, "notes": ["This Sr has no valence electron left to give once the defect's charge is −3, so at +1 the further holes are on the host's atoms, some of which may have formed a new bond. Only the nearest neighbours are listed, so longer bonds may be left out.", "The remaining notes are on the crystal's structure and ground state.", "In a wide-gap oxide of Ti, V, Nb, Ta, Mo or W, the gap in r²SCAN is typically 0 to 15% below the measured edge of absorption, by our tests."], "caution": "Some of these results are doubtful; see the notes after them.", "structure": {"cell": {"a": 7.717, "b": 5.601, "c": 11.046, "beta": 90.32}, "sites": [["Sr", "4e", 0.2499, 0.0352, 0.0391], ["Nb", "4e", 0.0122, 0.5258, 0.144], ["Nb", "4e", 0.4765, 0.0336, 0.3573], ["O", "4e", 0.0336, 0.7187, 0.9743], ["O", "4e", 0.0483, 0.6373, 0.712], ["O", "4e", 0.2486, 0.1408, 0.3711], ["O", "4e", 0.2508, 0.0328, 0.6462], ["O", "4e", 0.4491, 0.6421, 0.7129], ["O", "4e", 0.4668, 0.7195, 0.9743]], "relaxed_in": "r²SCAN", "starting_structure": "a measured one from the Crystallography Open Database"}, "values": {"stable_charges": null, "transition_levels": null}, "ground_state": {"method": "r²SCAN", "program": "our DFT code", "energy_above_hull_meV_per_atom": 0, "magnetic_order": "none"}, "notes_on_the_results": {"notes": ["Charges from +1 to −3 were calculated, in a supercell of 72 atoms whose images lie 9.5 Å apart. There, at one mean-value k-point, away from Γ, VASP relaxed 17 defect structures with PBEsol, and then, with r²SCAN, the best at each charge that the defect held. A relaxation stops, often at its first step in the second functional, once it is predicted to gain under 4 meV more in the first or 8 meV in the second, and that gain is counted. One that runs out of steps may have up to 50 meV left. The size correction (after Kumagai and Oba) uses a static permittivity of 16 to 51 by axis. Of two sites it is on the one that is lowest at a charge of −3, by 0.00 eV in PBEsol. Its other charges were started only there, and on another site its levels may differ.", "The band edges are HSE06's, by our DFT code, 4.5 eV apart. Aligned by the mean electrostatic potential, HSE06's valence-band top lies 0.72 eV below r²SCAN's, and its conduction-band bottom 0.30 eV above r²SCAN's, whose gap is 3.51 eV with the supercell's settings. Unless it is said below, a deep level stays put while those edges move, so its depth changes by that edge's shift.", "The defect's levels aren't settled, since at a charge of +1 a run didn't finish or didn't settle.", "The study goes on without counting those runs of the defect, so none of the numbers below is settled. As the Fermi level rises through the gap, the defect's charge goes from +1 to −3. (+1/−3) lies 1.67 eV above the valence-band top and 2.86 eV below the conduction-band bottom. It takes more than one electron at once (negative U), and there the charge 0 lies 0.17 eV higher, −1 lies 1.08 eV higher and −2 lies 0.26 eV higher with its hole self-trapped (and its self-interaction taken out).", "At a charge of −3, it has 6 O at 2.25 to 2.49 Å, where Nb had 6 O at 1.87 to 2.17 Å. At a charge of +1, it has 6 O at 2.27 to 2.56 Å, where Nb had 6 O at 1.87 to 2.17 Å, and lies 0.4 Å off the site, and one O atom has moved 2.1 Å off its site.", "Formation energy, not settled: 3.48 eV with the Fermi level in mid-gap (3.58 eV at the valence-band top and −3.32 eV at the conduction-band bottom), under the conditions of growth that favour the defect most, with chemical potentials, counted from the elements at 0 K, of −5.94 eV for Sr and −7.82 eV for Nb, in equilibrium with O₂ gas at 1000 K and 1 bar and solid Sr₂Nb₂O₇ from the Materials Project. Under the conditions that favour it least, it costs 4.93 eV more. Where the energy is below zero, the defect would form until it had moved the Fermi level.", "At a charge of +1 the defect can capture an electron from the conduction-band bottom, which frees 2.69 eV. Its luminescence isn't settled, since with the atoms held the charge of 0 didn't stay on the defect, so these numbers are only for information. The atoms then move, by 4.9 amu^½ Å in mass-weighted distance, and give 2.49 eV to phonons, so the emission peaks at 0.20 eV. Of that relaxation, 0.18 eV is the correction for the cell's size, mostly for the ions' polarisation beyond it. The motion and its forces are only those within the cell. By the forces that set off that motion, the phonons' mean energy is 13 meV, and so the Huang–Rhys factor is 197. That makes the band 0.42 eV wide at half its height in the cold, and 0.85 eV at 300 K. The two states' parabolas cross 0.00 eV up, which is the classical barrier to capture without light. Any error in HSE06's gap passes into these energies. This capture is at the level (+1/0), 1.84 eV above the valence-band top and 2.69 eV below the conduction-band bottom. That isn't among the levels above, since the state at a charge of 0 misses being stable by 0.17 eV where it comes nearest. In that state, with one unpaired electron and 62% of the atoms' spin on one O, it has 6 O at 2.25 to 2.65 Å, where Nb had 6 O at 1.87 to 2.17 Å, and lies 0.6 Å off the site, and one O atom has moved 2.3 Å off its site.", "At a charge of +1 at least one starting structure didn't settle, or rearranged the whole cell, and is left out."]}, "run_times": {"this_property": ["Our DFT code, r²SCAN single point, 2 runs (36 atoms): 22 s (24 k-points) and 54 s (90 k-points) on 4 vCPUs (Intel Xeon 6975P-C).", "Our DFT code, HSE06 single point (36 atoms, 18 k-points): 1.7 min on 16 vCPUs (AMD EPYC 9R45).", "Our DFT code, r²SCAN single point with band energies (36 atoms, 48 k-points, bands at 4 k-points): 35 s on 4 vCPUs (Intel Xeon 6975P-C).", "Our DFT code, r²SCAN DFPT Γ-point phonons, permittivity and Born charges with their ground state (36 atoms, 24 k-points, further k-points of its own for the field's response): 7 s on one H100 GPU.", "pydefect, finite-size charge corrections, 27 runs: 2 to 8 s each on 4 vCPUs, summing to 88 s.", "Its runs, timed or not, include those on the perfect crystal, and any on an element, but not those behind its hull of competing phases."]}}